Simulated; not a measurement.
{"formula": "C5H6OS2", "space_group": "P2_1/c", "property": "band gap", "method": {"name": "HSE06, without phonons or spin–orbit coupling, but for the values that name the coupling", "program": "dft", "known_error": "In our tests on crystals of molecules or rare-gas atoms, HSE06's gap was 2 to 4.6 eV narrower than our G₀W₀'s and 3.8 narrower than one measured band gap, though 0.3 above one edge of absorption."}, "notes": ["HSE06's band edges were sought on its k-mesh, at points where the ground state's bands lie at or near their edges, and where its own levels pointed to a narrower gap. So a place that symmetry doesn't fix is usually taken from those bands, and is only rough.", "Coordinates of k are in the reciprocal axes of the conventional cell."], "values": {"band_gap_eV": 4.19, "gap_type": "indirect", "valence_top_at": "near k = (0.24, 0, 0.02)", "conduction_bottom_at": "near k = (0.48, 0, 0.29)", "least_direct_gap_eV": 4.27, "least_direct_gap_at": "zone-boundary point k = (0.5, 0, 0)", "band_gap_with_spin_orbit_eV": 4.19}, "structure": {"cell": {"a": 3.802, "b": 12.034, "c": 13.242, "beta": 89.87}, "sites": [["C", "4e", 0.0324, 0.1059, 0.0754], ["C", "4e", 0.0862, 0.1848, 0.5988], ["C", "4e", 0.0606, 0.648, 1.0002], ["C", "4e", 0.1268, 0.2095, 0.1307], ["C", "4e", 0.3778, 0.1671, 0.7794], ["H", "4e", 0.1009, 0.6246, 0.4952], ["H", "4e", 0.143, 0.1108, 0.4521], ["H", "4e", 0.139, 0.5529, 0.3788], ["H", "4e", 0.1756, 0.7173, 0.0414], ["H", "4e", 0.2672, 0.0572, 0.0581], ["H", "4e", 0.2646, 0.5851, 0.989], ["O", "4e", 0.4902, 0.6339, 0.6429], ["S", "4e", 0.2264, 0.0802, 0.6808], ["S", "4e", 0.3088, 0.1913, 0.2502]], "relaxed_in": "r²SCAN+rVV10", "starting_structure": "a measured one from the Crystallography Open Database"}, "ground_state": {"method": "r²SCAN+rVV10", "program": "dft", "energy_above_hull_meV_per_atom": 149, "band_gap_eV": 3.35, "magnetic_order": "none"}, "notes_on_the_results": {"notes": ["Spin–orbit coupling doesn't change the gap in r²SCAN on this structure, and so is taken not to change HSE06's.", "The remaining notes are on the crystal's structure and ground state.", "Its volume ends 5% smaller than in the measured structure from which it began. The calculation leaves out thermal and zero-point expansion."]}, "run_times": {"this_property": ["HSE06 single point with band energies (56 atoms, 10 k-points, bands at 8 k-points): 40 s on 16 vCPUs (Intel Xeon).", "r²SCAN single point, 2 runs (56 atoms): 7 s (20 k-points) and 16 s (72 k-points) on 16 vCPUs (AMD EPYC).", "r²SCAN single point with band energies, 3 runs (56 atoms, 20 k-points): from 12 s (bands at 20 k-points) to 25 s (bands at 32 k-points) on 16 vCPUs, summing to 60 s.", "r²SCAN+SOC single point with band energies (56 atoms, 20 k-points, with a search for the band edges over many further k-points): 23 s on 16 vCPUs (Intel Xeon).", "Together these used 39 vCPU-minutes.", "Of these, the runs added for a study of the band edges with spin–orbit coupling (methods run: r²SCAN, r²SCAN+SOC) used 28 vCPU-minutes.", "A calculation may also rest on runs that weren't added for it."]}}